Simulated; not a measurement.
{"formula": "Mn3Cr3Te8", "space_group": "R-3m", "property": "magnetocrystalline anisotropy and orbital moments", "method": {"name": "r²SCAN with spin–orbit coupling, in the projected form, by second variation, summed by tetrahedra, without the spins' canting", "program": "dft", "known_error": "On 20 ferromagnetic metals in our tests, given their measured structures and orders, it had the measured easy direction for 16 and the anisotropy constant within a factor of two for 10, but another order can reverse its sign. r²SCAN has no unique form for spins that can tilt. On 60 random magnets with small cells, in the DFT code but with smearing, older PAW data and coarser k-meshes, the spin–orbit part in its multicollinear form, which we trust less, differed from the projected form's by a median of 21%, and had the other sign for 6."}, "notes": ["The anisotropy field is 2K/M, the magnetic hardness is √(K/μ₀M²), and the bound on the energy product is for a coercivity as large as that field.", "The anisotropy is for 0 K, and includes the dipolar energy. We haven't tested the orbital moments against measurements.", "An element's sites are numbered as they come in the structure.", "The remaining notes are on the crystal's structure and ground state.", "r²SCAN+rVV10 can give a metal moments that are too large, or that the real one lacks, and can choose the wrong order."], "caution": "The crystal's structure or ground state is in some doubt; see the notes after the results.", "values": {"anisotropy_constant_MJ_per_m3": 1.69, "anisotropy_energy_meV_per_magnetic_atom": 0.67, "easy_axis": "c", "direction_is_clear_of_the_k_point_error": true, "anisotropy_field_T": 6.0, "magnetic_hardness_parameter": 2.07, "bound_on_the_energy_product_kJ_per_m3": 99, "spin_magnetisation_T": 0.7, "orbital_moments_μB": {"spins along c": {"Mn1": 0.037, "Mn2": 0.032, "Cr": 0.019, "Te1": 0.03, "Te2": 0.034}, "spins along a": {"Mn1": 0.035, "Mn2": 0.031, "Cr": 0.017, "Te1": 0.025, "Te2": 0.029}}}, "structure": {"cell": {"a": 8.135, "c": 19.917}, "sites": [["Mn", "3a", 0, 0, 0], ["Mn", "6c", 0, 0, 0.3753], ["Cr", "9d", 0.5, 0, 0.5], ["Te", "6c", 0, 0, 0.2399], ["Te", "18h", 0.1546, 0.8454, 0.088]], "relaxed_in": "r²SCAN+rVV10", "starting_structure": "a calculated one from the Alexandria database"}, "ground_state": {"method": "r²SCAN+rVV10", "program": "dft", "energy_above_hull_meV_per_atom": 15, "magnetic_order": "ferromagnetic"}, "notes_on_the_results": {"notes": ["Spin–orbit coupling is added to the collinear state by second variation. In r²SCAN the spin moments within atomic spheres are Mn1 4.20, Mn2 4.28, Cr 3.28, Te1 −0.13, Te2 −0.11 μB. The magnetic atoms are taken to be those of Mn1, Mn2 and Cr.", "The easy axis is c. Spins at right angles to it, along a, cost 0.67 meV per magnetic atom more, so K = 1.69 MJ/m³, to within about 0.05 from the k-points and how they are summed.", "In meV per magnetic atom, the energy along a less that along c is made of +0.66 from spin–orbit coupling in second variation with smearing, +0.01 from removing the smearing and +0.00 from the dipolar fields between the atoms (without a sample's shape). Half the change in each element's spin–orbit energy is Mn −0.03, Cr +0.00, Te +0.61. That splits what two elements cause together equally between them, and would add up to the first part if second order were exact.", "Orbital moments are means over a site's atoms, projected on orthogonalised (Löwdin) atomic orbitals, in second variation, and positive where parallel to the atom's spin.", "The dipolar part is summed over the spin density of the run without spin–orbit coupling. It leaves out each atom's field on itself, taking an atom to be all the points that lie nearest to it.", "In its projected form, r²SCAN sees the spin density only along the direction that is being tested, so a tilt of the spins away from that direction has no exchange field. Symmetry lets the spins cant when they lie along some of these directions. The projected form leaves out the energy of that canting, which can exceed the whole anisotropy, and reverse its sign.", "The finest k-mesh has 3,375 points. The directions' energies are summed on it by tetrahedra, which have no smearing but converge more slowly with the k-mesh. The density, the spin and orbital moments and the elements' shares have a Gaussian smearing of 0.1 eV. The PAW data and the cutoff, of 528 eV, are the defaults of the DFT code.", "The remaining notes are on the crystal's structure and ground state.", "The Mn ions lie on a symmetry axis and, by a rough count from the net moment, may have their d level partly filled, and no run started from a Jahn–Teller distortion that alternates from ion to ion. So r²SCAN+rVV10 could have missed a gap that needs such a distortion, or an order of the orbitals or charges."]}, "run_times": {"this_property": ["r²SCAN single point (14 atoms, 5×5×5 k-mesh, spin-polarised): 44 s on 8 vCPUs (Intel Xeon).", "NumPy and SciPy, dipolar sum over the spin density: 11 s on 8 vCPUs (Intel Xeon).", "r²SCAN single point with force-theorem magnetic anisotropy, continued from the converged state, 2 runs (14 atoms, 5×5×5 k-mesh, spin-polarised): 5.6 min (10×10×10 k-mesh for the non-self-consistent bands) and 9.6 min (15×15×15 k-mesh for the non-self-consistent bands) on 8 vCPUs (Intel Xeon).", "Together these used 2.1 vCPU-hours."]}}